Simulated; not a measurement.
{"film": "borophosphosilicate glass with three B and two P to 14 Si", "guest": "W", "charge": "0", "method": "Plane-wave PAW DFT in our DFT code, at Γ, in fixed periodic cells with one added atom of the guest. Many starts were proposed by a learned potential, and r²SCAN found every structure here, with a cutoff of 330 eV, coarse grids and a held total spin. Energies are single points at those structures, with a free spin and the program's search for lower electronic states, in r²SCAN, r²SCAN+rVV10 and PBEsol at 570 eV, and in HSE06 and DD-PBE0 at 510 eV. (The cutoffs are smooth, and the program's warnings quote their upper ends, 10% higher.) Another method may prefer another site, spin or path than r²SCAN's. DD-PBE0 is PBE0 with 1/ε∞ of exact exchange, here 0.46. A full shell with a wide gap was tested for a magnetic state only in r²SCAN. There is no spin–orbit coupling, and no thermal or zero-point term. A cell's highest filled and lowest empty Kohn–Sham levels are given where they lie at the guest, shifted for its images, which can put them outside the gap.", "cells": "The film is modelled by 5 periodic cells, with no surface, which were chosen from 12 for a low energy and a wide gap. Each was built from chosen groups, with no dangling bond, by Wooten, Winer and Weaire's bond switching on our own rough springs, at a chosen 2.18 g/cm³, so its chemistry is assumed, and a deposited film has more defects. The learned potential PET-MAD-S 1.6 then relaxed each, with or without a brief anneal, and kept whichever of 40 or more local disturbances lowered it, and r²SCAN+rVV10 relaxed it to zero stress. This record uses 2 of them.", "check_against_measurements": "This film and charge haven't been checked. In the method's main check, which it missed, singly charged ions' barriers in SiO₂ and As₂Se₃ were about a quarter too low. Six looser comparisons were from 56% too low to 31% too high, and four disputed or doubtful measurements were missed by factors of 2 to 9.", "known_errors": "Cells' barriers scatter by a median 21% of their mean. A missed chain leaves a barrier too high, and a missed site too low. Searched twice as hard from another seed, 11 barriers under 2.8 eV moved by a mean of 7% (37% at worst). Higher ones are usually too high: 11 moved by a mean of 12% (39% at worst), mostly downwards. The RPA, at r²SCAN's structures, differed from 113 full shells' barriers by a mean of 4%, and VASP's r²SCAN from 14 barriers by 1%. In cells four times as large, 9 barriers at charge +1 moved by a mean of 1.4%, and 3 other saddles weren't found again. Real films have rarer and deeper traps, and other defects, than a few small cells do.", "film_alone": {"atoms_in_a_cell": {"Si": 28, "B": 6, "P": 4, "O": 75}, "density_g_per_cm3": 2.26, "r²SCAN_permittivity_at_Γ_as_a_median_of_three_cells": {"static": 3.95, "optical": 2.19}, "gap_at_Γ_eV": {"r²SCAN": 5.89, "r²SCAN+rVV10": 5.76, "PBEsol": 5.25, "HSE06": 7.01, "DD-PBE0": 9.91}}, "definitions": "A cell's barrier is the highest top on the lowest chain of hops found that takes the guest from its lowest site to a site at least 10 Å away, and counts from the lowest site. The search, in r²SCAN, pulled the guest from the low sites in many directions, ran elastic bands between some of them, converged the saddles that mattered, and relaxed to both sides of each. The other methods were run only at the first site and r²SCAN's one or two highest tops, so they can miss their own highest. It's that atom's own barrier, with no field and no other defect. The charge is the whole cell's, and the barrier has no correction for its images. The film's strain energy is that of its atoms as they stand, with the guest taken away, over the untouched film. Its lasting change compares the last site with the first, each emptied and relaxed. Two of the film's atoms count as bonded up to 0.33 Å over their covalent radii's sum, unless both are Si, Ge, B or P and they share two or more N, O or C neighbours. A bond is listed as broken or made only if their distance also changes by over 0.5 Å, and a metal's contacts with metals, Si or Ge aren't listed.", "this_charge's_mean_energy_over_the_stablest_at_mid-gap_eV": {"r²SCAN": 0.0, "HSE06": 0.0}, "mean_barrier_eV": {"r²SCAN+rVV10": 5.93, "PBEsol": 5.48, "HSE06": 6.04, "DD-PBE0": 6.22}, "methods_spread_percent_of_r²SCAN's": 12, "methods_agree_on_the_cells'_order": true, "rates": {"about": "log₁₀ of the rate a second of such a move, from each method's mean barrier, with an assumed prefactor of 10¹³ a second, no field, and the film and the charge unchanged. An error of 0.2 eV is 1.5 powers of ten at 400 °C.", "100 °C": {"r²SCAN": -68.0, "r²SCAN+rVV10": -67.1, "PBEsol": -61.0, "HSE06": -68.6, "DD-PBE0": -71.0, "r²SCAN's_slowest_and_fastest_cells": [-80.5, -55.5]}, "400 °C": {"r²SCAN": -31.9, "r²SCAN+rVV10": -31.4, "PBEsol": -28.0, "HSE06": -32.2, "DD-PBE0": -33.6, "r²SCAN's_slowest_and_fastest_cells": [-38.8, -25.0]}}, "by_cell": {"cell 1": {"search": "157 pulls (50 of them drawing together atoms of the film that had lost a bond) and 4 bands met 116 sites and 7 converged saddles, in 11,150 force calls, of which the last 8,002 gained little or nothing.", "barrier_eV": {"r²SCAN+rVV10": 6.87, "PBEsol": 6.26, "HSE06": 6.95, "DD-PBE0": 7.35}, "r²SCAN": {"lowest_site": {"film's_bonds_changed": {"broken": {"P–O": 3}}, "neighbours_Å": "O 1.69, O 1.88, O 1.90, P 2.25, O 2.51", "guest's_Bader_charge_e": 2.35, "cell's_moment_μB": 0, "highest_filled_level": {"over_the_film's_valence_edge_eV": 1.89, "share_on_the_guest": 0.23}, "lowest_empty_level": {"over_the_film's_valence_edge_eV": 4.64, "share_on_the_guest": 0.5}, "film's_strain_energy_eV": 14.39, "atoms_within_3.6_Å_of_the_guest_xyz": "O -0.53 -0.34 -1.57; O -1.08 1.16 1.01; O 1.81 0.56 0.17; P -0.36 -1.99 0.99; O 0.20 -1.02 2.29; B -2.13 1.96 0.69; O -2.74 1.74 -0.52; Si 2.67 1.90 0.36; O 2.11 0.44 -2.77"}, "highest_top": {"distance_from_the_lowest_site_Å": 5.2, "film's_bonds_changed_since_then": {"broken": {"Si–O": 1, "P–O": 1}, "made": {"P–O": 2}}, "neighbours_Å": "O 1.68, O 2.06, O 2.31, O 2.34, Si 2.37, O 2.77", "guest's_Bader_charge_e": 1.8, "cell's_moment_μB": 0.0, "guest's_Hirshfeld_moment_μB": 0.28, "highest_filled_level": {"over_the_film's_valence_edge_eV": 3.42, "share_on_the_guest": 0.47}, "film's_strain_energy_eV": 15.01, "atoms_within_3.6_Å_of_the_guest_xyz": "O -1.52 0.64 -0.30; O -0.16 -2.03 0.33; O 1.10 -0.94 -1.80; O 1.93 -0.21 1.31; Si 0.50 -0.44 2.27; O 0.97 2.59 -0.12; Si -1.27 -2.91 -0.37; O -1.11 -2.33 -1.96; P 0.38 -2.29 -2.45; Si 2.76 -0.62 -1.96; O -1.25 2.55 2.02; O 0.01 0.55 3.48"}, "hops": [{"top_eV": 3.73, "top_is": "the highest point of a pull or a band, as no saddle converged", "neighbours_at_the_top_Å": "O 1.69, O 1.96, P 2.44", "next_site_eV": 0.15, "neighbours_there_Å": "O 1.69, O 1.87, O 1.89, P 2.26", "guest_moves_Å": 1.7, "film's_largest_move_Å": 3.0, "lesser_sites_passed": 2}, {"top_eV": 3.99, "top_is": "the highest point of a pull or a band, as no saddle converged", "neighbours_at_the_top_Å": "O 1.85, O 1.92, O 2.19, P 2.24, O 2.40, O 2.64, O 2.75", "next_site_eV": 1.89, "neighbours_there_Å": "O 1.85, O 1.90, O 1.93, O 2.15, B 2.23", "guest_moves_Å": 2.2, "film's_largest_move_Å": 1.3, "lesser_sites_passed": 2}, {"top_eV": 3.15, "neighbours_at_the_top_Å": "O 1.74, O 1.89, O 2.12, O 2.19, B 2.26, P 2.30", "next_site_eV": 1.63, "neighbours_there_Å": "O 1.68, O 1.87, B 2.23, O 2.24, P 2.44", "guest_moves_Å": 0.8, "film's_largest_move_Å": 1.4}, {"top_eV": 2.44, "top_is": "the highest point of a pull or a band, as no saddle converged", "neighbours_at_the_top_Å": "O 1.71, O 1.87, P 2.46", "next_site_eV": 1.63, "neighbours_there_Å": "O 1.69, O 1.89, O 2.04, B 2.32, P 2.52", "guest_moves_Å": 0.8, "film's_largest_move_Å": 1.1}, {"neighbours_at_the_top_Å": "O 1.68, O 2.06, O 2.31, O 2.34, Si 2.37, O 2.77", "next_site_eV": 1.94, "neighbours_there_Å": "O 1.72, O 2.01, O 2.15, O 2.16, Si 2.36", "guest_moves_Å": 7.3, "film's_largest_move_Å": 4.8, "lesser_sites_passed": 5}, {"top_eV": 4.64, "top_is": "the highest point of a pull or a band, as no saddle converged", "neighbours_at_the_top_Å": "O 1.71, O 2.03, Si 2.26, O 2.30, O 2.31", "next_site_eV": 1.75, "neighbours_there_Å": "O 1.70, O 1.93, O 2.09, Si 2.38", "guest_moves_Å": 1.6, "film's_largest_move_Å": 2.8, "lesser_sites_passed": 1}], "film's_bonds_changed_at_the_end": {"broken": {"Si–O": 2}, "made": {"Si–O": 1, "P–O": 2}}, "lasting_change_in_the_film_eV": 5.51}}, "cell 2": {"search": "471 pulls (187 of them drawing together atoms of the film that had lost a bond) and 9 bands met 308 sites and 18 converged saddles, in 33,109 force calls, of which the last 5,511 gained little or nothing.", "barrier_eV": {"r²SCAN": 5.08, "r²SCAN+rVV10": 4.98, "PBEsol": 4.7, "HSE06": 5.12, "DD-PBE0": 5.08}, "r²SCAN": {"lowest_site": {"film's_bonds_changed": {"broken": {"P–O": 3}}, "neighbours_Å": "O 1.69, O 1.87, O 1.88, P 2.25, O 2.51", "guest's_Bader_charge_e": 2.34, "cell's_moment_μB": 0, "highest_filled_level": {"over_the_film's_valence_edge_eV": 1.98, "share_on_the_guest": 0.26}, "lowest_empty_level": {"over_the_film's_valence_edge_eV": 4.68, "share_on_the_guest": 0.48}, "film's_strain_energy_eV": 14.67, "atoms_within_3.6_Å_of_the_guest_xyz": "O -1.00 0.74 1.15; O 1.55 0.99 -0.30; O -0.85 -0.42 -1.63; P 0.66 -1.89 1.04; O 1.55 -1.93 -0.42; Si 3.12 1.10 0.05; Si -1.94 -1.26 -2.46; O -3.49 0.00 0.44; O 1.04 1.45 3.10; O -0.63 3.49 0.61"}, "highest_top": {"distance_from_the_lowest_site_Å": 8.1, "film's_bonds_changed_since_then": {"broken": {"Si–O": 1, "P–O": 1}, "made": {"Si–O": 1, "P–O": 2}}, "neighbours_Å": "O 1.72, O 1.81, O 2.04, O 2.12, O 2.88", "guest's_Bader_charge_e": 2.15, "cell's_moment_μB": 0.0, "guest's_Hirshfeld_moment_μB": 0.03, "highest_filled_level": {"over_the_film's_valence_edge_eV": 2.1, "share_on_the_guest": 0.67}, "lowest_empty_level": {"over_the_film's_valence_edge_eV": 3.94, "share_on_the_guest": 0.65}, "film's_strain_energy_eV": 15.83, "atoms_within_3.6_Å_of_the_guest_xyz": "O -0.74 -0.51 1.46; O -1.33 0.90 -0.84; O 0.81 0.10 -1.87; O 1.40 -1.57 0.29; O -0.85 2.35 1.42; Si 0.67 -2.83 -0.53; Si -0.86 2.08 -1.95; Si 0.32 -1.05 -2.90; Si 2.42 -1.16 1.59; O 2.95 0.24 1.05; O 0.41 -2.46 -2.07; O -0.68 -3.21 0.27; O 1.58 -0.98 2.94; B -1.42 3.20 0.53; O -1.17 3.25 -0.83"}, "hops": [{"top_eV": 3.56, "neighbours_at_the_top_Å": "O 1.89, O 1.90, O 2.10, O 2.22, P 2.31", "next_site_eV": 0.94, "neighbours_there_Å": "O 1.71, O 1.92, O 1.94, O 2.16, P 2.27", "guest_moves_Å": 1.5, "film's_largest_move_Å": 3.0, "lesser_sites_passed": 5}, {"top_eV": 2.49, "neighbours_at_the_top_Å": "O 1.68, O 1.96, O 1.96, P 2.47, O 2.61", "next_site_eV": 1.02, "neighbours_there_Å": "O 1.71, O 1.73, O 1.91, P 2.54, P 2.97", "guest_moves_Å": 0.9, "film's_largest_move_Å": 1.9, "lesser_sites_passed": 1}, {"top_eV": 2.62, "neighbours_at_the_top_Å": "O 1.71, O 1.75, O 2.14, P 2.52", "next_site_eV": 0.44, "neighbours_there_Å": "O 1.70, O 1.90, O 2.23, P 2.42, P 2.46", "guest_moves_Å": 0.9, "film's_largest_move_Å": 1.6, "lesser_sites_passed": 1}, {"top_eV": 3.93, "neighbours_at_the_top_Å": "O 1.71, O 1.83, O 1.98, O 2.40, Si 2.59, P 2.82", "next_site_eV": 2.05, "neighbours_there_Å": "O 1.70, O 1.72, O 1.87, O 2.48, Si 2.57", "guest_moves_Å": 3.7, "film's_largest_move_Å": 3.3}, {"top_eV": 4.41, "top_is": "the highest point of a pull or a band, as no saddle converged", "neighbours_at_the_top_Å": "O 1.70, O 1.71, O 2.53, O 2.58, O 2.61, P 3.11", "next_site_eV": 1.99, "neighbours_there_Å": "O 1.71, O 1.71, O 2.14, O 2.18, B 2.28", "guest_moves_Å": 3.9, "film's_largest_move_Å": 4.7, "lesser_sites_passed": 1}, {"top_eV": 5.08, "neighbours_at_the_top_Å": "O 1.72, O 1.81, O 2.04, O 2.12, O 2.88", "next_site_eV": 2.3, "neighbours_there_Å": "O 1.69, O 1.91, O 2.01, O 2.39, P 2.44", "guest_moves_Å": 8.6, "film's_largest_move_Å": 6.6, "lesser_sites_passed": 3}], "film's_bonds_changed_at_the_end": {"broken": {"Si–O": 1, "P–O": 1}, "made": {"Si–O": 1, "P–O": 2}}, "lasting_change_in_the_film_eV": 5.33}}}, "doubts": ["Some of these results are doubtful; see the notes after them."], "notes_on_the_results": {"doubts": ["In cell 1 the guest leaves the film damaged, so a lower way probably exists, which may be a collective one.", "At the highest top in cell 2, the state in DD-PBE0 has a moment of about 2 μB, but the structure was found with 0.", "In cell 2 the guest leaves the film damaged, so a lower way probably exists, which may be a collective one."]}, "run_times": ["further relaxations at one charge, in r²SCAN at the searches' cutoff, in our DFT code, 2 runs (114 atoms): 136 to 225 s each on one H100.", "a stretch of the search for hops, in r²SCAN at the searches' cutoff, in our DFT code, 4 runs (114 atoms): 400 to 3,583 s each on one H100.", "searches for saddles and their ends with a learned potential, and not DFT, 4 runs (114 atoms): 408 to 769 s each on one shared H100.", "bands that could complete a lower chain, in r²SCAN at the searches' cutoff, in our DFT code (114 atoms): 30 s on one H100.", "single points in r²SCAN, with the search for lower states, in our DFT code, 8 runs (113 to 114 atoms): 60 to 1,604 s each on 8 vCPUs (AMD EPYC 9755).", "single points in r²SCAN, then r²SCAN+rVV10, then PBEsol, with the search for lower states, in our DFT code, 4 runs (114 atoms): 305 to 604 s each on 8 vCPUs (AMD EPYC 9755).", "single points in HSE06, then DD-PBE0, with the search for lower states, in our DFT code, 4 runs (114 atoms): 48 to 140 s each on one H100.", "relaxations of the film with the guest taken out, in r²SCAN at the searches' cutoff, in our DFT code, 2 runs (113 atoms): 425 to 655 s each on 4 vCPUs (AMD EPYC 9755)."]}